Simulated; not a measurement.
{"formula": "VBr2", "space_group": "R-3m", "property": "Bader charges", "method": {"name": "r²SCAN+U+rVV10 (U = 1 eV on V), with Bader's analysis of the density", "program": "our DFT code", "known_error": "In our tests on over 100 crystals, our DFT code's and VASP's mean charges of an element differed by 0.01 e in the median, and by about 0.3 e at most, in perchlorates, where our DFT code's match a calculation with all the electrons."}, "notes": ["A Bader charge is not an oxidation state: in a salt it's usually smaller, and in an alloy it also counts how the atoms share the space.", "Our own script averages the atoms' charges, and gives any maximum of the density on a bond between two like atoms of a non-metal or metalloid to those atoms.", "The remaining notes are on the crystal's structure and ground state.", "A non-collinear magnetic order, of which none was calculated, may be lower.", "In our tests on five chlorides and bromides, the gap in r²SCAN with a U was up to 1.5 eV too narrow.", "r²SCAN+U+rVV10 can choose the wrong magnetic order, or give one to a crystal that really has none."], "caution": "The crystal's structure or ground state is in some doubt; see the notes after the results.", "values": {"mean_charges_e": {"V": 1.34, "Br": -0.67}, "mean_basin_volumes_Å3": {"V": 12.1, "Br": 32.4}}, "structure": {"cell": {"a": 3.772, "c": 18.752}, "sites": [["V", "3a", 0, 0, 0], ["Br", "6c", 0, 0, 0.2531]], "relaxed_in": "r²SCAN+U+rVV10 (U = 1 eV on V)", "starting_structure": "a guess, made by putting other elements into another crystal's structure, and relaxing or resizing it with learned potentials"}, "ground_state": {"method": "r²SCAN+U+rVV10", "program": "our DFT code", "energy_above_hull_meV_per_atom": 0, "magnetic_order": "antiferromagnetic"}, "notes_on_the_results": {"notes": ["The remaining notes are on the crystal's structure and ground state.", "In its magnetic order, a distortion strains the crystal by up to 0.4% and shifts atoms by up to 0.03 Å, which is averaged out in the structure that is given."]}, "run_times": {"this_property": ["Our DFT code, r²SCAN+U+rVV10 single point with Bader charges (12 atoms, 128 k-points, spin-polarised): 24 s on 16 vCPUs (Intel Xeon)."]}}